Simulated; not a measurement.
{"formula": "Y(NH3)Br3", "space_group": "P-1", "property": "electric field gradients and quadrupole couplings", "method": {"name": "r²SCAN+rVV10", "program": "dft", "known_error": "In our tests on 74 crystals, 83 quadrupole couplings of various elements lay typically 10% from the measured ones, and within 25% four times in five, though small ones can be far off."}, "notes": ["The gradients are for atoms at rest. Vzz is the tensor's principal value of largest size. A coupling is the size of eQVzz/h, for the isotope's tabulated quadrupole moment Q (Stone, IAEA, INDC(NDS)-0833, 2021). A site's number counts its element's sites in the structure's order.", "Our tests had no ²H, and no ¹⁴N in a molecule. Where water or a CH₃, NH₃ or NH₄ group turns, a measured coupling is an average, and can be far smaller.", "The remaining notes are on the crystal's structure and ground state.", "The gap in r²SCAN+rVV10 is typically 20 to 30% too narrow, by our tests."], "caution": "Some of these results are doubtful; see the notes after them.", "values": {"sites": {"Y1": {"Vzz_1e21_V_per_m2": -3.28, "asymmetry": 0.73}, "Y2": {"Vzz_1e21_V_per_m2": -3.11, "asymmetry": 0.89}, "N1": {"Vzz_1e21_V_per_m2": -5.76, "asymmetry": 0.09, "isotope": "14N", "quadrupole_coupling_size_MHz": 2.85, "highest_NQR_line_MHz": 2.2}, "N2": {"Vzz_1e21_V_per_m2": -5.8, "asymmetry": 0.08, "isotope": "14N", "quadrupole_coupling_size_MHz": 2.86, "highest_NQR_line_MHz": 2.21}, "H1": {"Vzz_1e21_V_per_m2": 3.49, "asymmetry": 0.08, "isotope": "2H", "quadrupole_coupling_size_MHz": 0.241, "highest_NQR_line_MHz": 0.185}, "H2": {"Vzz_1e21_V_per_m2": 3.28, "asymmetry": 0.08, "isotope": "2H", "quadrupole_coupling_size_MHz": 0.227, "highest_NQR_line_MHz": 0.175}, "H3": {"Vzz_1e21_V_per_m2": 3.29, "asymmetry": 0.08, "isotope": "2H", "quadrupole_coupling_size_MHz": 0.228, "highest_NQR_line_MHz": 0.175}, "H4": {"Vzz_1e21_V_per_m2": 3.29, "asymmetry": 0.08, "isotope": "2H", "quadrupole_coupling_size_MHz": 0.227, "highest_NQR_line_MHz": 0.175}, "H5": {"Vzz_1e21_V_per_m2": 3.3, "asymmetry": 0.08, "isotope": "2H", "quadrupole_coupling_size_MHz": 0.228, "highest_NQR_line_MHz": 0.175}, "H6": {"Vzz_1e21_V_per_m2": 3.5, "asymmetry": 0.08, "isotope": "2H", "quadrupole_coupling_size_MHz": 0.242, "highest_NQR_line_MHz": 0.186}, "Br1": {"Vzz_1e21_V_per_m2": -9.75, "asymmetry": 0.27, "Vzz_axis": "at 89° to its shortest bond (to Y)", "isotope": "79Br", "quadrupole_coupling_size_MHz": 72.8, "highest_NQR_line_MHz": 36.9}, "Br2": {"Vzz_1e21_V_per_m2": -11.3, "asymmetry": 0.14, "Vzz_axis": "at 88° to its shortest bond (to Y)", "isotope": "79Br", "quadrupole_coupling_size_MHz": 84.1, "highest_NQR_line_MHz": 42.2}, "Br3": {"Vzz_1e21_V_per_m2": 6.03, "asymmetry": 0.19, "Vzz_axis": "towards a neighbouring Y", "isotope": "79Br", "quadrupole_coupling_size_MHz": 45.0, "highest_NQR_line_MHz": 22.7}, "Br4": {"Vzz_1e21_V_per_m2": 6.3, "asymmetry": 0.17, "Vzz_axis": "towards a neighbouring Y", "isotope": "79Br", "quadrupole_coupling_size_MHz": 47.0, "highest_NQR_line_MHz": 23.6}, "Br5": {"Vzz_1e21_V_per_m2": -11.2, "asymmetry": 0.15, "Vzz_axis": "at 89° to its shortest bond (to Y)", "isotope": "79Br", "quadrupole_coupling_size_MHz": 83.2, "highest_NQR_line_MHz": 41.8}, "Br6": {"Vzz_1e21_V_per_m2": -9.55, "asymmetry": 0.3, "Vzz_axis": "at 89° to its shortest bond (to Y)", "isotope": "79Br", "quadrupole_coupling_size_MHz": 71.3, "highest_NQR_line_MHz": 36.2}}}, "structure": {"cell": {"a": 7.545, "b": 9.788, "c": 9.778, "alpha": 73.03, "beta": 78.57, "gamma": 77.18}, "sites": [["Y", "2i", 0.0765, 0.2, 0.4446], ["Y", "2i", 0.4034, 0.305, 0.0484], ["N", "2i", 0.2841, 0.2875, 0.5434], ["N", "2i", 0.2949, 0.8004, 0.0481], ["H", "2i", 0.1903, 0.7752, 0.0134], ["H", "2i", 0.2724, 0.3981, 0.5104], ["H", "2i", 0.2646, 0.2614, 0.654], ["H", "2i", 0.271, 0.7672, 0.1586], ["H", "2i", 0.2741, 0.9113, 0.0222], ["H", "2i", 0.4189, 0.2479, 0.5144], ["Br", "2i", 0.086, 0.4372, 0.2025], ["Br", "2i", 0.0977, 0.9537, 0.6796], ["Br", "2i", 0.2399, 0.6682, 0.4291], ["Br", "2i", 0.2171, 0.181, 0.9217], ["Br", "2i", 0.4086, 0.071, 0.2957], ["Br", "2i", 0.4049, 0.5567, 0.8214]], "relaxed_in": "r²SCAN+rVV10", "starting_structure": "a guess, made by putting other elements into another crystal's structure, and relaxing or resizing it with learned potentials"}, "ground_state": {"method": "r²SCAN+rVV10", "program": "dft", "energy_above_hull_meV_per_atom": 2, "magnetic_order": "none"}, "notes_on_the_results": {"notes": ["By Löwdin's projections, Br1's p orbital along the axis of Vzz holds 1.87 electrons, and the two across it 1.78 each on average; Br2's p orbital along the axis of Vzz holds 1.88 electrons, and the two across it 1.78 each on average; Br5's p orbital along the axis of Vzz holds 1.88 electrons, and the two across it 1.78 each on average. These counts move charge from anions to cations, so they compare only between sites with like neighbours, and to about 0.03 electron. In our tests an imbalance of under 0.2 electron followed the gradient poorly.", "Where the asymmetry is near 1, Vzz's sign and axis say little."]}, "run_times": {"this_property": ["r²SCAN+rVV10 single point with electric field gradients (32 atoms, 64 k-points): 23 s on 16 vCPUs (Intel Xeon).", "r²SCAN+rVV10 single point (32 atoms, 64 k-points): 31 s on 16 vCPUs (Intel Xeon).", "Together these used 14 vCPU-minutes."]}}